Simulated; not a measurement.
{"formula": "Gd3(BO3)S3", "space_group": "P-1", "property": "Bader charges", "method": {"name": "r²SCAN, with Bader's analysis of the density", "program": "our DFT code", "known_error": "In our tests on over 100 crystals, our DFT code's and VASP's mean charges of an element differed by 0.01 e in the median, and by about 0.3 e at most, in perchlorates, where our DFT code's match a calculation with all the electrons."}, "notes": ["Sites are numbered by element in the order of the structure's list, and are given only where an element's atoms differ by 0.05 e or more.", "A Bader charge is not an oxidation state: in a salt it's usually smaller, and in an alloy it also counts how the atoms share the space.", "Our own script averages the atoms' charges, and gives any maximum of the density on a bond between two like atoms of a non-metal or metalloid to those atoms.", "The remaining notes are on the crystal's structure and ground state.", "The gap in r²SCAN is typically 20 to 30% too narrow, by our tests.", "r²SCAN can choose the wrong magnetic order, or give one to a crystal that really has none."], "caution": "The crystal's structure or ground state is in some doubt; see the notes after the results.", "values": {"mean_charges_e": {"Gd": 2.05, "B": 2.4, "O": -1.55, "S": -1.3}, "charges_of_unlike_sites_e": {"Gd1": 2.12, "Gd2": 2.06, "Gd3": 1.97, "S1": -1.27, "S2": -1.33, "S3": -1.3}, "mean_basin_volumes_Å3": {"Gd": 15.6, "B": 1.5, "O": 13.8, "S": 26.6}}, "structure": {"cell": {"a": 3.983, "b": 7.609, "c": 11.186, "alpha": 91.25, "beta": 91.24, "gamma": 90.49}, "sites": [["Gd", "2i", 0.2262, 0.2379, 0.006], ["Gd", "2i", 0.2294, 0.6298, 0.6771], ["Gd", "2i", 0.2639, 0.1397, 0.6477], ["B", "2i", 0.3912, 0.5602, 0.1478], ["O", "2i", 0.2654, 0.6297, 0.0442], ["O", "2i", 0.2776, 0.4014, 0.1882], ["O", "2i", 0.3216, 0.3638, 0.802], ["S", "2i", 0.2367, 0.6264, 0.4176], ["S", "2i", 0.252, 0.9413, 0.8602], ["S", "2i", 0.2533, 0.1158, 0.395]], "relaxed_in": "r²SCAN", "starting_structure": "a measured one from the Crystallography Open Database"}, "ground_state": {"method": "r²SCAN", "program": "our DFT code", "energy_above_hull_meV_per_atom": 0, "magnetic_order": "antiferromagnetic", "kind_of_order_is_decided_in_this_method": false}, "notes_on_the_results": {"notes": ["The remaining notes are on the crystal's structure and ground state.", "The magnetic order is undecided, since the lowest states are too close to rank with confidence.", "The gap depends on the order: in r²SCAN and on the same k-points, another state, with a net moment of 7.0 μB per formula unit, has a gap that is 0.21 eV narrower."]}, "run_times": {"this_property": ["Our DFT code, r²SCAN single point with Bader charges (20 atoms, 120 k-points, spin-polarised): 2.8 min on 16 vCPUs (AMD EPYC)."]}}